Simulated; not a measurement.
{"formula": "Sr3SbAs", "space_group": "P2_1/c", "property": "relaxed structure and formation energy", "method": {"name": "r²SCAN+rVV10", "program": "dft", "known_error": "On compounds with a large volume per atom in our tests, it missed measured formation enthalpies by 0.06 eV per atom and volumes by 1.7% on average. Its competing phases and elements may have used any of our builds. Put on one zero, their energies agreed within 0.13 meV per atom in nine of ten, but about one magnetic run in fifty ended in another state."}, "notes": ["A learned potential took the relaxation's first steps, and DFT finished it. No distortion of lower symmetry was looked for, except any that an order of spins or orbitals brings, so the crystal may be unstable against one.", "The values with spin–orbit coupling rest on a further run, with no atom moved. All the others leave it out.", "The hull is built from a list of measured and predicted phases of these elements, in the same method. Most of those were relaxed by a learned potential and then loosely by DFT, which in a few left the potential's cell as it was.", "A label such as Sr1 counts that element's sites, in the structure's order.", "The formation energy is relative to fcc Sr (ferromagnetic in r²SCAN+rVV10, unlike the real metal; the moments lower that metal by about 8 meV per Sr atom), rhombohedral Sb and grey As.", "Without spin–orbit coupling, a narrow gap in r²SCAN+rVV10 of a compound of Sb, Te, Hg or Tl can be too wide as well as too narrow."], "structure": {"cell": {"a": 9.286, "b": 8.591, "c": 8.911, "beta": 98.97}, "sites": [["Sr", "4e", 0.0545, 0.0062, 0.2206], ["Sr", "4e", 0.2677, 0.1136, 0.585], ["Sr", "4e", 0.3714, 0.7042, 0.483], ["Sb", "4e", 0.413, 0.0659, 0.2639], ["As", "4e", 0.0581, 0.7177, 0.0123]], "relaxed_in": "r²SCAN+rVV10", "before_relaxation": {"source": "a calculated one from the Alexandria database", "space_group": "P2_1/c", "cell": {"a": 9.367, "b": 8.638, "c": 9.007, "beta": 98.98}, "sites": [["Sr", "4e", 0.0549, 0.005, 0.2206], ["Sr", "4e", 0.2686, 0.1156, 0.5845], ["Sr", "4e", 0.3702, 0.7031, 0.4834], ["Sb", "4e", 0.4139, 0.0653, 0.2649], ["As", "4e", 0.0575, 0.7169, 0.0114]]}}, "values": {"formation_energy_eV_per_atom": -1.273, "energy_above_hull_meV_per_atom": 34, "cohesive_energy_eV_per_atom": 3.61, "band_gap_eV": 0.93, "gap_is_direct": true, "least_direct_gap_eV": 0.93, "density_g_per_cm3": 4.35, "volume_Å3_per_atom": 35.11, "magnetic_order": "none", "formation_energy_with_spin_orbit_eV_per_atom": -1.274, "band_gap_with_spin_orbit_eV": 0.91, "least_direct_gap_with_spin_orbit_eV": 0.91, "dimensions_of_bonding": 3, "is_polar": false, "nearest_neighbours_Å": {"Sr–As": 3.04, "Sr–Sb": 3.33}, "neighbours": {"Sr1": "4 As at 3.10 to 3.29 Å and 1 Sb at 3.33 Å [SrAs₄, all to one side, with angles of 73 to 157°]", "Sr2": "2 As at 3.14 and 3.45 Å and 3 Sb (1 at 3.36, 1 at 3.37 and 1 at 3.43 Å)", "Sr3": "1 As at 3.04 Å and 4 Sb at 3.39 to 3.72 Å", "Sb": "8 Sr at 3.33 to 3.72 Å", "As": "7 Sr at 3.04 to 3.45 Å"}, "shortest_distances_of_other_pairs_Å": {"Sr–Sr": 3.65}, "lowest_mixture_of_other_formulas": [{"formula": "Sr3As2", "space_group": "Pnma", "share_of_atoms": 0.5, "formation_energy_eV_per_atom": -1.357, "structure_is_by_analogy": true}, {"formula": "Sr3Sb2", "space_group": "Pnma", "share_of_atoms": 0.5, "formation_energy_eV_per_atom": -1.257, "structure_is_by_analogy": true}], "energy_above_that_mixture_meV_per_atom": 34}, "notes_on_the_results": {"notes": ["Through its 4 As, Sr1 shares edges with 6 Sr, and corners with 12 Sr (Sr–As–Sr 80 to 163°). Through its 2 As, Sr2 shares edges with 3 Sr, and corners with 6 Sr (Sr–As–Sr 71 to 159°). Through its 1 As, Sr3 shares corners with 6 Sr (Sr–As–Sr 71 to 159°). That count leaves out Sb.", "Another structure of this formula, one built by analogy with a form of Ca₃SbAs, in space group Pmmn, lies 28 meV per atom below the crystal. That structure has a formation energy of −1.301 eV per atom and 35.1 Å³ per atom, and is listed with 10 atoms in its primitive cell. On its own mesh of k-points, that structure's gap is 1.2 eV in r²SCAN+rVV10.", "The relaxed crystal is itself among the listed phases, one from Alexandria.", "No moments survive from a start with parallel spins.", "The band gap is direct, at Γ."]}, "run_times": {"relaxation_and_ground_state": ["The learned potential PET-MAD, first guess at the structure, which DFT may not use (20 atoms): 13 s on 4 vCPUs (AMD EPYC).", "r²SCAN+rVV10 single point, 2 runs (20 atoms): 12 s (3×3×3 k-mesh) and 20 s (16 k-points, spin-polarised) on 16 vCPUs (AMD EPYC).", "r²SCAN+rVV10 relaxation, 2 runs (20 atoms): 16 s (60 k-points, 2 steps) and 28 s (36 k-points, 6 steps) on 16 vCPUs (AMD EPYC).", "r²SCAN+rVV10 single point with band energies, 2 runs (20 atoms, 36 k-points): 17 s (bands at 6 k-points) and 46 s (bands at 88 k-points) on 16 vCPUs (AMD EPYC).", "r²SCAN+rVV10+SOC single point with band energies (20 atoms, 3×3×3 k-mesh, bands at 12 k-points): 50 s on 16 vCPUs (AMD EPYC).", "Together these used 51 vCPU-minutes."]}}